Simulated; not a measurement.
{"formula": "Cd2OS", "space_group": "Cm", "property": "phonon spectrum", "method": {"name": "harmonic phonons by finite displacements in r²SCAN", "program": "The DFT code for the forces and phonopy 4.13 for the interpolation, with our own scripts for the force constants and sums", "known_error": "In our tests of r²SCAN on insulators without moments, the highest optical frequency at Γ, without any longitudinal shift, was typically 1.3% from the measured one (91 crystals) and the entropy at 298 K 1.2% (62), with nine in ten within about 6 and 4%, but one soft polar mode was 30% too low."}, "notes": ["The force constants are from frozen waves at 6 distinct wavevectors, on a superlattice that is at least 7 Å across.", "The LO–TO splitting is from Born charges and ε∞ found by perturbation theory with r²SCAN.", "The optical frequencies at Γ are without the shift of the longitudinal modes.", "The sums over the modes are given whether or not the crystal survives to each temperature, and leave out anharmonicity and thermal expansion.", "An instability between the calculated wavevectors could be missed, as could a weak one to a uniform strain.", "The Debye temperature is that of a Debye spectrum with the same mean frequency, and can lie far from the usual one, which rests on the sound waves.", "The dispersion's lines are in the reciprocal axes of the conventional cell, and run from Γ up to the wave that doubles the primitive cell. A point with * is interpolated, which is least sure for the lowest branches, and can make a real mode imaginary. At ζ = 0 the longitudinal modes have their shift for that direction. On a superlattice under 10 Å across, a low mode with * can be off by half or more, as one was in our test of HfVGe. Here the interpolation may well make the lowest modes too soft.", "Wavevectors q are in the reciprocal axes of the conventional cell.", "The remaining notes are on the crystal's structure and ground state.", "The gap of an oxide of Zn, Cd, In or tetravalent Sn in r²SCAN is often half the real one."], "caution": "Some of these results are doubtful; see the notes after them.", "structure": {"cell": {"a": 12.881, "b": 3.899, "c": 6.564, "beta": 102.65}, "sites": [["Cd", "2a", 0, 0, 0], ["Cd", "2a", 0.2127, 0, 0.697], ["Cd", "2a", 0.4479, 0, 0.4121], ["Cd", "2a", 0.7349, 0, 0.1439], ["O", "2a", 0.1714, 0, 0.003], ["O", "2a", 0.9079, 0, 0.2484], ["S", "2a", 0.4148, 0, 0.7768], ["S", "2a", 0.6493, 0, 0.4601]], "relaxed_in": "r²SCAN", "starting_structure": "a calculated one from the Alexandria database"}, "values": {"has_imaginary_modes": false, "highest_frequency_cm-1": 468, "optical_frequencies_at_gamma_cm-1": [36, 40, 65, 70, 74, 86, 133, 143, 167, 233, 241, 244, 247, 270, 283, 354, 362, 370, 382, 421, 442], "highest_longitudinal_frequency_at_gamma_cm-1": 468, "frequencies_at_zone_boundary_cm-1": {"q = (1, 0, 0)": [22, 31, 33, 36, 43, 51, 71, 74, 113, 115, 151, 156, 236, 245, 253, 257, 267, 289, 351, 373, 374, 381, 442, 455], "q = (0, 0, 1/2)": [31, 40, 42, 44, 64, 70, 81, 84, 97, 104, 125, 167, 238, 243, 247, 276, 287, 302, 354, 371, 376, 397, 436, 450], "q = (1, 0, 1/2)": [36, 41, 46, 48, 54, 67, 75, 80, 116, 123, 135, 139, 236, 249, 252, 262, 290, 295, 353, 366, 372, 393, 438, 468], "q = (1/2, 1/2, 1/2)": [40, 43, 48, 52, 64, 66, 87, 88, 134, 143, 160, 177, 249, 252, 272, 275, 282, 296, 365, 368, 402, 415, 427, 441], "q = (1/2, 1/2, 0)": [45, 54, 59, 69, 78, 81, 86, 94, 128, 129, 154, 172, 249, 256, 277, 280, 288, 299, 365, 370, 403, 420, 434, 446]}, "dispersion_cm-1": {"(ζ, 0, 0)": {"ζ = 0": [0, 0, 0, 37, 41, 65, 70, 74, 86, 133, 143, 167, 233, 244, 247, 269, 283, 284, 354, 370, 375, 388, 440, 455], "ζ = 1/4*": [9, 11, 30, 38, 40, 62, 70, 71, 85, 135, 143, 164, 234, 245, 247, 268, 279, 287, 354, 370, 375, 387, 440, 455], "ζ = 1/2*": [18, 21, 34, 40, 55, 57, 65, 73, 82, 138, 145, 160, 235, 246, 247, 265, 273, 288, 352, 371, 374, 385, 441, 455], "ζ = 3/4*": [22, 29, 31, 38, 47, 53, 72, 74, 94, 130, 149, 157, 236, 245, 251, 260, 269, 289, 351, 372, 374, 382, 442, 455], "ζ = 1": [22, 31, 33, 36, 43, 51, 71, 74, 113, 115, 151, 156, 236, 245, 253, 257, 267, 289, 351, 373, 374, 381, 442, 455]}, "(0, ζ, 0)": {"ζ = 0": [0, 0, 0, 36, 41, 65, 70, 74, 86, 133, 143, 167, 241, 244, 246, 267, 270, 283, 362, 370, 382, 414, 421, 442], "ζ = 1/4*": [32, 37, 42, 63, 69, 84, 89, 96, 98, 133, 140, 165, 244, 252, 266, 274, 279, 287, 359, 378, 393, 417, 426, 441], "ζ = 1/2*": [45, 50, 60, 67, 78, 83, 89, 93, 127, 129, 155, 171, 249, 256, 276, 280, 288, 299, 364, 371, 402, 424, 431, 446], "ζ = 3/4*": [31, 36, 47, 59, 70, 77, 87, 97, 119, 121, 147, 154, 251, 256, 264, 268, 278, 282, 363, 371, 385, 404, 436, 449], "ζ = 1": [22, 31, 33, 36, 43, 51, 71, 74, 113, 115, 151, 156, 236, 245, 253, 257, 267, 289, 351, 373, 374, 381, 442, 455]}, "(0, 0, ζ)": {"ζ = 0": [0, 0, 0, 36, 41, 65, 70, 74, 86, 133, 144, 167, 233, 242, 247, 270, 277, 305, 354, 370, 375, 389, 437, 448], "ζ = 1/8*": [10, 12, 25, 41, 44, 65, 70, 72, 88, 131, 142, 167, 234, 242, 247, 272, 277, 304, 354, 370, 375, 390, 437, 448], "ζ = 1/4*": [20, 22, 42, 45, 59, 64, 69, 70, 91, 123, 137, 167, 236, 242, 247, 276, 279, 304, 354, 370, 375, 392, 436, 449], "ζ = 3/8*": [28, 31, 43, 49, 64, 70, 73, 77, 94, 112, 130, 167, 237, 243, 247, 276, 284, 303, 354, 371, 376, 395, 436, 450], "ζ = 1/2": [31, 40, 42, 44, 64, 70, 81, 84, 97, 104, 125, 167, 238, 243, 247, 276, 287, 302, 354, 371, 376, 397, 436, 450]}}, "density_of_states": {"bin_width_cm-1": 25, "percent_of_modes": [2, 10, 12, 10, 3, 8, 5, 0, 0, 5, 11, 9, 0, 0, 8, 5, 4, 7, 1]}, "mean_frequency_cm-1": 210, "mean_frequency_by_element_cm-1": {"Cd": 107, "O": 380, "S": 246}, "debye_temperature_of_the_mean_frequency_K": 403, "widest_gap_cm-1": 56, "branch_groups": [{"branches": 12, "range_cm-1": [0, 177], "kinetic_energy_percent": {"Cd": 91}}, {"branches": 6, "range_cm-1": [233, 305], "kinetic_energy_percent": {"S": 84, "Cd": 13}}, {"branches": 6, "range_cm-1": [351, 468], "kinetic_energy_percent": {"O": 92}}], "zero_point_energy_meV_per_atom": 39.1, "vibrational_free_energy_meV_per_atom": {"50 K": 38, "100 K": 33, "200 K": 13, "298 K": -17, "600 K": -150, "1000 K": -384}, "vibrational_entropy_J_per_K_mol_atoms": {"50 K": 5.9, "100 K": 13.3, "200 K": 24.9, "298 K": 33.4, "600 K": 49.8, "1000 K": 62.3}, "isochoric_heat_capacity_J_per_K_mol_atoms": {"50 K": 8.0, "100 K": 13.5, "200 K": 19.9, "298 K": 22.3, "600 K": 24.2, "1000 K": 24.7}, "isochoric_specific_heat_at_298_K_J_per_g_K": 0.327, "mean_on_site_force_constant_N_per_m": {"Cd": 115, "O": 143, "S": 125}, "rms_displacement_along_one_axis_at_298_K_Å": null, "rms_displacement_along_one_axis_at_0_K_Å": null, "rms_displacement_by_axis_at_298_K_Å": null}, "ground_state": {"method": "r²SCAN", "program": "dft", "energy_above_hull_meV_per_atom": 82, "magnetic_order": "none"}, "notes_on_the_results": {"notes": ["No mode is imaginary at the wavevectors that were calculated. Between them the interpolation dips to 10i cm⁻¹ in a few modes, which is probably its own error. Calculated directly at q = (1/6, 1/6, 1/6), where it gave 10i, the lowest mode is 24 cm⁻¹.", "The zone's boundary is listed only where a wave doubles the cell. The softest mode there has 84% of its kinetic energy on Cd and 13% on S. Cd moves furthest.", "The displacements are unsettled and may be far off, and the sums at 50 to 200 K are less sure than the rest, since they rest on the longest waves, which the interpolation makes too soft.", "The remaining notes are on the crystal's structure and ground state.", "Another structure of this formula, one from Alexandria in space group I-42d, lies 10 meV per atom below the crystal."]}, "run_times": {"this_property": ["r²SCAN single point (8 atoms, 384 k-points): 37 s on 4 vCPUs (AMD EPYC).", "r²SCAN single point, 155 runs: from 14 s (8 atoms, 384 k-points) to 5.1 min (48 atoms, 60 k-points) on 16 vCPUs (AMD EPYC), summing to 2.2 h.", "r²SCAN DFPT permittivity and Born charges with their ground state (8 atoms, 240 k-points, further k-points of its own for the field's response): 1.9 min on 16 vCPUs (AMD EPYC).", "phonopy, phonon spectrum and thermal properties from given force constants (8 atoms): 4 s on 4 vCPUs (AMD EPYC).", "phonopy, phonon density of states from given force constants (8 atoms): 2 s on 4 vCPUs (AMD EPYC).", "phonopy, phonon dispersion from given force constants (8 atoms): 2 s on 4 vCPUs (AMD EPYC).", "Together these used 36 vCPU-hours."]}}